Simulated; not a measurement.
{"material": "amorphous SiO₂/largely crystalline HfO₂ with an oxide layer of 75% Mg and 25% W", "family": "dipole layers between amorphous silica and largely crystalline hafnia", "design": {"dopant": "Mg", "codopant": "W", "share": 25}, "added_cations_1e14_per_cm2": {"Mg": 5.44, "W": 1.81}, "method": "Learned potentials made this structure. NEP89 quenched the two films, and PET-MAD relaxed them, and then, with every mass set to 25 u, melted the middle of the stack at 5000 K, held it at 3200 K for 4.5 ps, cooled it to 1400 K in 9 ps and then to 100 K, and relaxed it. r²SCAN at 500 eV (PAW, Γ point, dipole correction) then relaxed it for up to 12 steps, towards 0.12 eV/Å. Atoms tagged 0 stayed where the potentials put them, and those tagged 2 moved as one body. The undoped stacks' and crystalline oxides' values were calculated beforehand in the DFT code, with the same PAW files. A threshold shift is the vacuum step of a blank, which is the same stack with a layer of HfO₂, less this stack's.", "check_against_measurements": "This method missed its check: for six elements, differences between mean shifts were 0.32 V off, where 0.25 was allowed and predicting no change gives 0.44. That supports a large change's direction, and not its size. The other quantities are unchecked. No measured shift was compared for W.", "limits": "There is no silicon channel, gate metal or fixed charge, and the layer was put at the interface by hand. The potentials have no explicit long-range electrostatics. PET-MAD's energies favour large dipoles more than r²SCAN's do, so it probably exaggerates differences between layers. The slab's free faces can set its gap. The melt's height is fixed by an assumed volume for each oxide, which the added thickness mostly repeats.", "note": "This is one small glass. Its step scatters from glass to glass by 0.6 to 1.2 V, depending on the layer, so only the mean of many is a prediction. A state's shares are as the DFT code divides it among the atoms, and another division would give other shares.", "zero_of_the_shifts": "The blank only adds HfO₂ to HfO₂, which should shift nothing, yet its vacuum step lies 0.26 ± 0.05 V from that of the stack with no layer, for an unknown cause. So the zero of these shifts is unsure by about that much, and those from the blank were mostly more negative than the measured ones. This layer's mean shift is negative from the blank and positive from the stack with no layer, so the calculation doesn't show which way it moves a threshold.", "threshold_shift_of_all_cells_V": {"mean": -0.252, "standard_error": 0.067, "cells": 127, "mean_from_the_stack_with_no_layer": 0.016}, "r2SCAN": {"vacuum_step_hafnia_less_silica_eV": -0.663, "slab_gap_eV": 3.411, "highest_filled_state_shares": {"O": 0.95, "Si": 0.0, "Hf": 0.05, "Mg": 0.0, "W": 0.0}, "lowest_empty_state_shares": {"O": 0.38, "Si": 0.0, "Hf": 0.08, "Mg": 0.01, "W": 0.53}, "threshold_shift_V": -0.921, "largest_force_left_eV_per_angstrom": 0.667, "dopants": {"Mg": {"effective_coordination_number": 4.6, "oxygen_bond_angstrom": 2.009, "share_of_its_oxygens_on_Si": 0.33, "share_of_its_oxygens_on_Hf": 0.7}, "W": {"effective_coordination_number": 4.92, "oxygen_bond_angstrom": 1.863, "share_of_its_oxygens_on_Si": 0.0, "share_of_its_oxygens_on_Hf": 0.91}}, "Si_O_Si_bridges": 43, "oxygens_on_one_Si": 9, "O_O_bonds": 0}, "structure_from_the_learned_potentials": {"cell_angstrom": [10.5, 10.5, 29.0], "elements": "O O Si O O O O Si O O O Si O O O Si O Si Si O O O O O O O Si O Si Si O O O Si O O Si O Si O Si O O O O Si O O Si O Si O O O O Si O O Si O O Si Si O O Si Si O Si Si O O O Hf O Hf O Hf Hf Hf Hf Hf O O O O O Hf O O O O O O O Hf O Hf O Hf O Hf O O Hf O Hf O Hf O O O Hf O O O O Hf O O O O O Hf O Hf Hf O O O Hf O Hf O O O O Hf O Hf O O O O Mg Mg O O O Mg Mg O O O W O W O O O Mg O O Mg", "tags": "01110110011110011111010011011001010100000110011000001100011110110000110111122212122222121112121122212221112212111122212212121121121111112222212111111111111111111111", "positions_angstrom": [[8.967, 6.445, 8.502], [9.721, 0.21, 13.438], [2.153, 2.686, 11.944], [5.107, 6.596, 10.154], [9.405, 0.626, 8.388], [9.788, 6.776, 16.429], [9.347, 5.093, 10.706], [9.169, 3.607, 6.633], [5.308, 5.463, 5.674], [8.449, 6.531, 12.873], [7.867, 9.02, 12.706], [7.484, 7.601, 12.109], [3.446, 6.234, 12.184], [7.286, 8.563, 8.265], [1.901, 3.538, 7.915], [0.122, 1.43, 14.034], [8.536, 0.412, 11.052], [2.04, 4.347, 9.303], [9.616, 10.467, 9.879], [2.772, 9.542, 10.042], [4.008, 9.13, 7.754], [3.626, 4.687, 9.437], [6.119, 5.39, 8.106], [0.86, 5.498, 9.175], [5.157, 10.173, 11.574], [7.141, 0.816, 13.555], [3.455, 10.267, 8.75], [9.937, 4.566, 13.233], [1.955, 10.322, 11.211], [6.698, 5.622, 6.555], [3.082, 10.198, 5.592], [0.568, 0.299, 10.536], [2.336, 0.606, 7.926], [8.292, 0.084, 12.666], [7.866, 4.524, 6.208], [0.923, 2.027, 12.746], [9.377, 0.523, 6.761], [7.292, 7.122, 6.199], [1.704, 3.716, 6.312], [3.676, 7.601, 5.459], [1.979, 0.696, 6.331], [1.939, 9.555, 12.611], [5.903, 7.356, 12.489], [3.804, 6.419, 7.639], [4.608, 0.813, 9.272], [6.084, 3.293, 12.591], [5.503, 2.331, 11.388], [8.884, 2.026, 6.308], [8.414, 7.812, 9.176], [9.402, 3.874, 8.218], [4.685, 5.792, 8.83], [0.396, 0.261, 6.183], [1.666, 3.431, 10.599], [5.48, 2.923, 14.078], [2.661, 4.949, 5.749], [9.754, 5.168, 9.123], [0.123, 4.007, 5.95], [0.476, 6.785, 12.168], [8.731, 3.712, 13.925], [5.708, 4.805, 12.131], [7.684, 7.415, 10.552], [7.172, 8.71, 6.631], [9.808, 5.751, 12.136], [2.964, 1.254, 11.353], [8.358, 9.813, 6.262], [4.127, 9.036, 6.138], [3.829, 6.07, 6.056], [2.122, 2.226, 5.755], [4.927, 6.17, 11.728], [4.734, 1.006, 10.905], [5.762, 9.239, 5.965], [9.576, 8.863, 9.582], [7.269, 4.247, 19.911], [5.372, 5.838, 19.396], [3.596, 8.178, 14.077], [3.815, 9.359, 22.007], [0.313, 5.478, 23.486], [2.062, 1.522, 23.11], [2.579, 9.749, 14.895], [7.31, 4.115, 22.017], [3.618, 3.949, 14.755], [2.063, 6.774, 23.115], [9.053, 5.525, 21.535], [7.315, 7.923, 23.541], [9.051, 0.274, 21.523], [0.313, 7.92, 23.537], [8.562, 4.226, 17.795], [0.312, 4.112, 22.012], [7.332, 9.601, 19.799], [2.992, 1.415, 18.264], [6.222, 10.023, 17.529], [5.566, 8.244, 21.726], [7.03, 7.108, 16.034], [2.062, 5.524, 21.531], [1.013, 8.57, 15.632], [5.847, 0.907, 15.094], [7.31, 2.67, 23.539], [7.312, 9.361, 22.007], [9.059, 2.998, 21.723], [9.079, 5.44, 19.417], [9.062, 8.244, 21.723], [0.312, 9.36, 22.008], [7.307, 0.228, 23.481], [9.199, 9.053, 17.794], [4.942, 7.733, 15.685], [0.259, 9.619, 20.041], [9.058, 1.524, 23.109], [5.561, 2.998, 21.725], [1.921, 0.158, 19.339], [5.564, 5.527, 21.533], [3.886, 9.718, 19.731], [4.641, 5.665, 15.29], [1.971, 5.461, 19.307], [4.065, 0.502, 14.358], [3.814, 0.225, 23.48], [2.064, 2.995, 21.72], [0.313, 2.668, 23.532], [7.284, 8.251, 17.775], [5.56, 0.275, 21.521], [3.813, 7.919, 23.537], [7.44, 6.764, 19.136], [2.063, 8.245, 21.723], [5.273, 7.411, 17.808], [5.564, 6.774, 23.119], [2.035, 6.624, 17.337], [1.799, 2.42, 16.839], [5.56, 1.521, 23.11], [0.127, 6.734, 18.966], [3.159, 3.469, 12.852], [0.304, 0.227, 23.479], [5.637, 0.191, 19.321], [5.626, 2.134, 19.012], [9.279, 0.034, 19.185], [3.902, 4.346, 19.884], [3.862, 2.639, 16.262], [0.369, 1.144, 18.371], [7.309, 5.478, 23.497], [9.061, 6.775, 23.119], [3.809, 2.667, 23.539], [3.813, 4.111, 22.014], [2.06, 0.272, 21.527], [3.567, 6.764, 19.564], [3.812, 5.477, 23.489], [9.526, 2.474, 14.63], [2.156, 7.492, 12.683], [4.08, 3.132, 18.309], [7.712, 3.257, 12.728], [5.738, 4.486, 17.837], [7.954, 4.646, 14.975], [3.505, 8.247, 18.305], [5.079, 9.18, 13.125], [1.759, 3.723, 15.329], [5.955, 9.325, 14.906], [0.251, 4.378, 19.946], [0.612, 7.718, 17.208], [3.634, 9.079, 16.462], [7.204, 3.046, 18.196], [2.12, 3.953, 18.03], [1.183, 0.94, 15.191], [8.141, 1.721, 18.971], [6.394, 5.076, 16.046], [1.664, 9.063, 18.158], [6.833, 2.308, 16.573], [8.595, 6.492, 14.959]]}, "structure_after_r2SCAN": {"cell_angstrom": [10.5, 10.5, 29.0], "elements": "O O Si O O O O Si O O O Si O O O Si O Si Si O O O O O O O Si O Si Si O O O Si O O Si O Si O Si O O O O Si O O Si O Si O O O O Si O O Si O O Si Si O O Si Si O Si Si O O O Hf O Hf O Hf Hf Hf Hf Hf O O O O O Hf O O O O O O O Hf O Hf O Hf O Hf O O Hf O Hf O Hf O O O Hf O O O O Hf O O O O O Hf O Hf Hf O O O Hf O Hf O O O O Hf O Hf O O O O Mg Mg O O O Mg Mg O O O W O W O O O Mg O O Mg", "tags": "01110110011110011111010011011001010100000110011000001100011110110000110111122212122222121112121122212221112212111122212212121121121111112222212111111111111111111111", "positions_angstrom": [[8.967, 6.445, 8.502], [9.697, 0.103, 13.361], [2.103, 2.588, 11.817], [5.054, 6.648, 10.136], [9.405, 0.626, 8.388], [9.532, 6.986, 16.407], [9.325, 5.069, 10.68], [9.169, 3.607, 6.633], [5.308, 5.463, 5.674], [8.593, 6.55, 12.828], [7.751, 8.99, 12.671], [7.522, 7.528, 12.09], [3.542, 6.004, 12.238], [7.286, 8.563, 8.265], [1.901, 3.538, 7.915], [0.114, 1.324, 13.92], [8.485, 0.377, 11.032], [2.036, 4.349, 9.29], [9.58, 10.459, 9.871], [2.742, 9.477, 9.979], [4.008, 9.13, 7.754], [3.622, 4.684, 9.434], [6.119, 5.39, 8.106], [0.86, 5.498, 9.175], [5.138, 10.083, 11.512], [7.089, 0.724, 13.585], [3.455, 10.267, 8.75], [10.014, 4.463, 13.1], [1.92, 10.269, 11.122], [6.698, 5.622, 6.555], [3.082, 10.198, 5.592], [0.547, 0.294, 10.477], [2.336, 0.606, 7.926], [8.236, 0.047, 12.652], [7.866, 4.524, 6.208], [0.88, 1.936, 12.62], [9.377, 0.523, 6.761], [7.292, 7.122, 6.199], [1.704, 3.716, 6.312], [3.676, 7.601, 5.459], [1.979, 0.696, 6.331], [1.882, 9.487, 12.505], [5.971, 7.231, 12.515], [3.804, 6.419, 7.639], [4.608, 0.813, 9.272], [6.153, 3.285, 12.472], [5.504, 2.251, 11.385], [8.884, 2.026, 6.308], [8.414, 7.812, 9.176], [9.402, 3.874, 8.218], [4.685, 5.792, 8.83], [0.396, 0.261, 6.183], [1.608, 3.369, 10.51], [5.526, 3.165, 13.974], [2.661, 4.949, 5.749], [9.754, 5.168, 9.123], [0.123, 4.007, 5.95], [0.627, 6.651, 12.048], [8.789, 3.604, 13.747], [5.895, 4.758, 11.834], [7.674, 7.38, 10.53], [7.172, 8.71, 6.631], [9.892, 5.705, 12.075], [2.937, 1.17, 11.277], [8.358, 9.813, 6.262], [4.127, 9.036, 6.138], [3.829, 6.07, 6.056], [2.122, 2.226, 5.755], [5.001, 6.104, 11.686], [4.734, 0.942, 10.9], [5.762, 9.239, 5.965], [9.575, 8.852, 9.586], [7.155, 4.525, 19.57], [5.337, 5.998, 19.041], [3.725, 8.194, 13.787], [3.666, 9.53, 21.651], [0.165, 5.648, 23.131], [1.913, 1.693, 22.755], [2.603, 9.706, 14.604], [7.162, 4.286, 21.661], [3.506, 3.885, 14.534], [1.915, 6.945, 22.759], [8.904, 5.696, 21.18], [7.166, 8.093, 23.186], [8.902, 0.445, 21.168], [0.164, 8.091, 23.182], [8.504, 4.535, 17.482], [0.164, 4.282, 21.657], [7.123, 9.91, 19.385], [3.189, 1.4, 18.18], [5.993, 10.535, 17.106], [5.417, 8.415, 21.371], [6.859, 6.905, 15.748], [1.913, 5.695, 21.176], [0.997, 8.42, 15.228], [5.824, 0.846, 15.242], [7.162, 2.84, 23.184], [7.164, 9.532, 21.652], [8.911, 3.169, 21.368], [9.038, 5.758, 19.054], [8.913, 8.415, 21.368], [0.163, 9.53, 21.653], [7.159, 0.398, 23.126], [8.87, 9.477, 17.312], [4.831, 7.552, 15.44], [0.079, 9.775, 19.654], [8.91, 1.695, 22.754], [5.412, 3.169, 21.37], [1.817, 0.196, 19.046], [5.416, 5.697, 21.178], [3.715, 9.73, 19.466], [4.458, 5.568, 15.109], [1.925, 5.483, 18.983], [4.186, 0.412, 14.235], [3.666, 0.396, 23.124], [1.916, 3.166, 21.365], [0.164, 2.839, 23.177], [7.172, 8.386, 17.211], [5.411, 0.446, 21.166], [3.665, 8.09, 23.182], [7.418, 7.045, 18.716], [1.914, 8.416, 21.367], [5.225, 7.657, 17.561], [5.416, 6.944, 22.764], [1.951, 6.501, 16.923], [1.823, 2.335, 16.67], [5.412, 1.691, 22.754], [0.177, 6.939, 18.712], [3.165, 3.345, 12.666], [0.156, 0.398, 23.124], [5.355, 0.416, 18.965], [5.721, 2.335, 18.806], [9.082, 0.206, 18.821], [3.817, 4.468, 19.566], [3.878, 2.555, 16.019], [0.469, 1.251, 17.948], [7.161, 5.649, 23.142], [8.913, 6.946, 22.764], [3.661, 2.838, 23.184], [3.664, 4.282, 21.658], [1.911, 0.443, 21.172], [3.476, 6.828, 19.164], [3.664, 5.648, 23.133], [9.54, 2.38, 14.515], [2.301, 7.425, 12.486], [4.11, 3.247, 18.038], [7.782, 3.102, 12.555], [5.636, 4.644, 17.527], [7.982, 4.562, 14.726], [3.442, 8.359, 18.034], [5.389, 9.263, 13.147], [1.665, 3.586, 15.139], [6.07, 9.198, 15.043], [0.117, 4.545, 19.58], [0.653, 7.716, 16.872], [3.522, 8.968, 16.176], [7.227, 3.298, 17.962], [2.111, 3.901, 17.79], [1.22, 0.826, 15.013], [8.348, 2.071, 18.613], [6.236, 4.694, 15.553], [1.556, 9.081, 17.806], [6.808, 2.599, 16.331], [8.526, 6.376, 14.896]]}, "run_times": ["melt and quench of 2 cells with the learned potential PET-MAD, 64 runs (164 atoms): 1,999 to 5,488 s each on 4 vCPUs (AMD EPYC, Intel Xeon).", "r²SCAN relaxation, 128 runs (164 atoms): 104 to 896 s each on 16 vCPUs (AMD EPYC, Intel Xeon).", "HSE06 single point, 4 runs (164 atoms): 408 to 715 s each on 16 vCPUs (AMD EPYC, Intel Xeon)."]}